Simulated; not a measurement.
{"formula": "Ca3Ni", "space_group": "Cmcm", "property": "one free layer's structure and bands, and the energy to peel it off the crystal", "method": {"name": "r²SCAN+rVV10", "program": "dft", "known_error": "In our tests its exfoliation energies lay within the wide scatter of measurements for three crystals and 35% under the one measurement for a fourth, and of gapless layers only graphene has been compared, whose work function it put 0.3 eV too low."}, "notes": ["The layer's values leave out spin–orbit coupling.", "The layer was relaxed with about 14 Å of vacuum between its images, keeping its symmetry, and wasn't tested for distortions or unstable vibrations. Its cell is converged to about 0.3% by its stress, with any steps made between relaxations in fixed cells.", "The space group and the ground state are the bulk crystal's, as are the sizes of the errors in the later notes, though their warnings about the method hold for the layer too."], "caution": "Some of these results are doubtful; see the notes after them.", "structure": {"free_layer": {"layer_group_in_its_standard_setting": "pmmn", "cell": {"a": 3.936, "b": 9.533, "gamma": 90.0}, "columns": ["element", "x", "y", "height_Å"], "atoms": [["Ca", 0.75, 0.25, -2.087], ["Ca", 0.25, 0.5718, -1.259], ["Ca", 0.25, 0.9282, -1.259], ["Ca", 0.75, 0.0718, 1.259], ["Ca", 0.75, 0.4282, 1.259], ["Ca", 0.25, 0.75, 2.087], ["Ni", 0.25, 0.25, -0.149], ["Ni", 0.75, 0.75, 0.149]], "relaxed_in": "r²SCAN+rVV10"}, "bulk_crystal": {"cell": {"a": 3.948, "b": 12.798, "c": 9.519}, "sites": [["Ca", "4c", 0, 0.0849, 0.25], ["Ca", "8f", 0, 0.3518, 0.0695], ["Ni", "4c", 0, 0.7453, 0.25]], "relaxed_in": "r²SCAN+rVV10", "starting_structure": "a calculated one from the Alexandria database"}}, "values": {"exfoliation_energy_meV_per_Å2": 60.1, "exfoliation_energy_meV_per_atom": 282, "layer_band_gap_eV": 0.0, "layer_states_at_fermi_level_per_eV_per_atom": 0.69, "layer_work_function_eV": 2.93, "layer_magnetic_order": "none", "layer_thickness_between_outermost_nuclei_Å": 4.17, "layer_strain_when_freed_percent": {"least": -0.3, "greatest": 0.1}, "layer_spacing_in_the_crystal_Å": 6.4, "shortest_contact_between_layers_Å": 3.97}, "ground_state": {"method": "r²SCAN+rVV10", "program": "dft", "energy_above_hull_meV_per_atom": 54, "magnetic_order": "none"}, "notes_on_the_results": {"notes": ["Those differ slightly, which adds to the error of any difference between the runs, and can by itself fail a check.", "The shortest contact between the crystal's layers is Ca–Ca, which may be partly a chemical bond, unlike those in the van der Waals crystals of our tests.", "The remaining notes are on the crystal's structure and ground state.", "Another structure of this formula, one built by analogy with a form of NiBi₃, in space group Pnma, lies 46 meV per atom below the crystal."]}, "run_times": {"this_property": ["r²SCAN+rVV10 single point, 10 runs (8 atoms, 924 k-points): 20 to 40 s each on 16 vCPUs (AMD EPYC), summing to 4.8 min.", "r²SCAN+rVV10 single point, 2 runs (8 atoms, 84 k-points, cell with vacuum): 51 to 65 s each on 4 vCPUs (AMD EPYC).", "r²SCAN+rVV10 single point, 2 runs (8 atoms, 84 k-points, spin-polarised, cell with vacuum): 87 to 91 s each on 16 vCPUs (AMD EPYC).", "r²SCAN+rVV10 relaxation in a fixed cell, 4 runs (8 atoms, 84 k-points, cell with vacuum): from 54 s (3 steps) to 75 s (5 steps) on 16 vCPUs (AMD EPYC), summing to 4.1 min.", "r²SCAN+rVV10 single point with band energies (8 atoms, 84 k-points, bands at 100 k-points, cell with vacuum): 31 s on 16 vCPUs (AMD EPYC).", "Together these used 3.4 vCPU-hours."]}}